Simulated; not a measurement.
{"material": "amorphous SiO₂/largely crystalline HfO₂ with an oxide layer of 75% Ta and 25% Sr", "family": "dipole layers between amorphous silica and largely crystalline hafnia", "design": {"dopant": "Ta", "codopant": "Sr", "share": 25}, "added_cations_1e14_per_cm2": {"Sr": 1.81, "Ta": 5.44}, "method": "Learned potentials made this structure. NEP89 quenched the two films, and PET-MAD relaxed them, and then, with every mass set to 25 u, melted the middle of the stack at 5000 K, held it at 3200 K for 4.5 ps, cooled it to 1400 K in 9 ps and then to 100 K, and relaxed it. r²SCAN at 500 eV (PAW, Γ point, dipole correction) then relaxed it for up to 12 steps, towards 0.12 eV/Å. Atoms tagged 0 stayed where the potentials put them, and those tagged 2 moved as one body. The undoped stacks' and crystalline oxides' values were calculated beforehand in the DFT code, with the same PAW files. A threshold shift is the vacuum step of a blank, which is the same stack with a layer of HfO₂, less this stack's.", "check_against_measurements": "This method missed its check: for six elements, differences between mean shifts were 0.32 V off, where 0.25 was allowed and predicting no change gives 0.44. That supports a large change's direction, and not its size. The other quantities are unchecked. Measured with Sr alone, in other stacks: the most negative of five caps of unknown dose (Kirsch et al., Applied Physics Letters, 2008), whose shifts were 0.25 to 0.6 V in size (Sivasubramani et al., VLSI Symposium 2007).", "limits": "There is no silicon channel, gate metal or fixed charge, and the layer was put at the interface by hand. The potentials have no explicit long-range electrostatics. PET-MAD's energies favour large dipoles more than r²SCAN's do, so it probably exaggerates differences between layers. The slab's free faces can set its gap. The melt's height is fixed by an assumed volume for each oxide, which the added thickness mostly repeats.", "note": "This is one small glass. Its step scatters from glass to glass by 0.6 to 1.2 V, depending on the layer, so only the mean of many is a prediction. A state's shares are as the DFT code divides it among the atoms, and another division would give other shares.", "zero_of_the_shifts": "The blank only adds HfO₂ to HfO₂, which should shift nothing, yet its vacuum step lies 0.26 ± 0.05 V from that of the stack with no layer, for an unknown cause. So the zero of these shifts is unsure by about that much, and those from the blank were mostly more negative than the measured ones.", "threshold_shift_of_all_cells_V": {"mean": -0.465, "standard_error": 0.065, "cells": 127, "mean_from_the_stack_with_no_layer": -0.205}, "r2SCAN": {"vacuum_step_hafnia_less_silica_eV": -1.01, "slab_gap_eV": 3.699, "highest_filled_state_shares": {"Si": 0.04, "O": 0.94, "Hf": 0.0, "Sr": 0.02, "Ta": 0.0}, "lowest_empty_state_shares": {"Si": 0.01, "O": 0.38, "Hf": 0.13, "Sr": 0.0, "Ta": 0.48}, "threshold_shift_V": -0.965, "largest_force_left_eV_per_angstrom": 0.114, "dopants": {"Sr": {"effective_coordination_number": 5.12, "oxygen_bond_angstrom": 2.51, "share_of_its_oxygens_on_Si": 0.5, "share_of_its_oxygens_on_Hf": 0.33}, "Ta": {"effective_coordination_number": 4.95, "oxygen_bond_angstrom": 1.932, "share_of_its_oxygens_on_Si": 0.32, "share_of_its_oxygens_on_Hf": 0.61}}, "Si_O_Si_bridges": 42, "oxygens_on_one_Si": 12, "O_O_bonds": 0}, "structure_from_the_learned_potentials": {"cell_angstrom": [10.5, 10.5, 30.0], "elements": "Si Si O O O Si O Si Si O O Si O O Si O O O O O O Si O O Si Si Si Si O O O Si O O O O Si O Si O O O O O Si O O O Si O O Si O Si O O Si O O O Si O Si O O O O O Si O Si O O O O Hf O Hf O Hf O O Hf O Hf Hf O O Hf O O O Hf O Hf O Hf O O O Hf O Hf O Hf Hf O Hf O O O O O O O O O O O O Hf O O O O Hf Hf O O Hf O O O Hf Hf Hf O Hf O O Hf O O O O O O O Sr O O Sr Ta O Ta O O O Ta Ta O O O Ta O O O Ta O", "tags": "0110110001000111101101101011110110011101111111001001001110100000110001002121111122221222211212122111112211122121112121212212121212222122211122111111111111111111111111111", "positions_angstrom": [[5.265, 9.789, 6.381], [7.449, 5.783, 9.378], [3.649, 7.613, 17.29], [4.364, 3.748, 6.786], [8.481, 5.229, 10.496], [5.186, 7.208, 11.051], [2.082, 4.79, 7.437], [4.171, 7.804, 8.395], [0.012, 1.104, 7.108], [2.578, 9.486, 11.967], [4.382, 6.175, 8.114], [0.307, 8.926, 6.117], [2.952, 1.602, 7.591], [6.332, 0.584, 13.378], [9.762, 7.629, 11.288], [10.465, 3.787, 11.478], [2.14, 9.481, 16.586], [5.263, 8.869, 7.759], [9.067, 0.953, 13.442], [0.053, 8.746, 12.11], [6.665, 4.502, 8.907], [7.275, 7.799, 13.063], [1.756, 2.92, 9.324], [0.81, 10.486, 6.22], [0.078, 1.183, 14.111], [8.231, 9.89, 6.354], [1.361, 9.131, 12.952], [5.901, 6.64, 15.418], [2.504, 4.133, 12.201], [1.098, 1.141, 11.49], [0.596, 0.721, 8.606], [0.996, 3.894, 12.758], [4.376, 6.029, 11.814], [3.448, 6.298, 5.745], [4.139, 8.991, 5.455], [8.486, 7.218, 12.171], [2.559, 0.544, 11.471], [7.36, 2.423, 10.466], [2.056, 1.378, 8.924], [5.936, 8.127, 12.182], [9.278, 8.377, 9.927], [8.386, 2.194, 17.582], [6.426, 6.788, 10.096], [4.09, 5.009, 18.95], [10.048, 4.948, 10.425], [3.696, 1.258, 12.445], [1.498, 8.148, 5.326], [10.365, 4.466, 8.913], [7.722, 0.179, 14.065], [6.758, 9.815, 5.695], [2.825, 8.132, 7.536], [6.14, 3.211, 9.857], [8.307, 6.558, 8.206], [2.994, 7.885, 5.928], [7.892, 9.108, 13.778], [3.024, 0.557, 9.91], [4.134, 4.443, 12.151], [8.932, 0.849, 6.745], [4.181, 7.974, 10.01], [9.318, 9.075, 5.427], [3.603, 5.219, 7.006], [0.397, 2.699, 6.998], [4.455, 2.186, 7.393], [5.073, 0.924, 6.556], [5.007, 3.685, 11.008], [0.215, 6.373, 10.871], [5.297, 2.321, 8.792], [10.45, 8.149, 7.535], [1.056, 3.74, 8.106], [6.942, 6.687, 14.175], [9.045, 8.014, 8.364], [8.076, 9.159, 7.786], [2.18, 5.73, 24.615], [5.704, 7.168, 20.117], [9.176, 5.73, 24.611], [9.677, 7.46, 18.261], [0.767, 6.034, 18.505], [4.026, 6.14, 20.64], [9.047, 4.357, 21.015], [7.562, 0.337, 20.522], [9.169, 2.92, 24.671], [2.174, 0.479, 24.621], [0.427, 1.771, 24.249], [0.431, 0.518, 22.665], [0.369, 5.229, 20.406], [9.182, 9.609, 23.151], [9.18, 0.481, 24.622], [0.426, 3.244, 22.862], [3.928, 7.02, 24.247], [9.155, 9.658, 20.995], [5.684, 4.711, 21.043], [5.677, 8.17, 24.674], [7.478, 6.088, 20.386], [5.673, 0.479, 24.607], [2.479, 9.024, 18.523], [7.435, 0.512, 22.664], [2.178, 4.357, 23.143], [7.424, 4.518, 19.062], [0.439, 5.14, 13.669], [4.136, 2.238, 20.176], [6.433, 1.331, 17.128], [5.775, 10.094, 21.039], [9.173, 4.355, 23.145], [7.414, 5.766, 22.665], [2.675, 5.917, 17.806], [3.865, 0.349, 20.532], [7.576, 10.231, 18.458], [5.671, 4.36, 23.147], [2.18, 2.922, 24.672], [9.475, 6.702, 20.247], [2.178, 8.172, 24.673], [0.517, 8.834, 19.17], [2.742, 7.198, 19.597], [6.311, 7.636, 16.595], [7.432, 8.49, 22.862], [9.195, 1.659, 20.529], [5.673, 5.728, 24.625], [2.164, 9.782, 21.11], [3.916, 0.51, 22.66], [4.579, 4.07, 13.688], [5.678, 9.601, 23.144], [5.67, 2.92, 24.672], [2.234, 4.818, 21.026], [3.929, 8.486, 22.854], [6.814, 2.001, 19.565], [3.923, 1.77, 24.241], [5.397, 3.484, 19.428], [3.925, 3.234, 22.846], [5.83, 2.091, 15.262], [7.427, 7.019, 24.249], [0.431, 8.49, 22.852], [0.432, 5.767, 22.66], [7.42, 3.24, 22.852], [0.386, 0.029, 20.327], [0.43, 7.024, 24.243], [2.179, 9.608, 23.145], [3.932, 5.763, 22.663], [6.04, 8.63, 18.254], [5.157, 2.881, 17.478], [4.429, 7.066, 14.858], [7.423, 1.773, 24.243], [9.183, 8.17, 24.674], [1.752, 6.605, 16.028], [7.78, 0.428, 15.682], [0.721, 2.591, 13.692], [9.39, 6.39, 16.488], [3.387, 2.014, 15.183], [3.144, 4.332, 16.555], [1.821, 2.112, 17.198], [0.045, 3.623, 19.101], [3.982, 9.746, 14.582], [9.343, 1.321, 10.797], [4.533, 0.934, 14.09], [9.595, 9.038, 16.943], [8.788, 3.069, 19.305], [10.409, 1.168, 15.739], [1.822, 7.967, 13.953], [7.744, 7.522, 18.817], [0.249, 5.546, 15.545], [4.619, 3.653, 15.599], [10.403, 0.81, 18.472], [1.001, 10.394, 13.895], [4.326, 9.373, 19.212], [3.022, 8.248, 15.424], [5.386, 10.248, 17.099], [5.814, 5.101, 15.928], [0.446, 3.987, 16.332], [9.308, 0.326, 17.072], [2.298, 0.519, 19.083]]}, "structure_after_r2SCAN": {"cell_angstrom": [10.5, 10.5, 30.0], "elements": "Si Si O O O Si O Si Si O O Si O O Si O O O O O O Si O O Si Si Si Si O O O Si O O O O Si O Si O O O O O Si O O O Si O O Si O Si O O Si O O O Si O Si O O O O O Si O Si O O O O Hf O Hf O Hf O O Hf O Hf Hf O O Hf O O O Hf O Hf O Hf O O O Hf O Hf O Hf Hf O Hf O O O O O O O O O O O O Hf O O O O Hf Hf O O Hf O O O Hf Hf Hf O Hf O O Hf O O O O O O O Sr O O Sr Ta O Ta O O O Ta Ta O O O Ta O O O Ta O", "tags": "0110110001000111101101101011110110011101111111001001001110100000110001002121111122221222211212122111112211122121112121212212121212222122211122111111111111111111111111111", "positions_angstrom": [[5.265, 9.789, 6.381], [7.472, 5.771, 9.384], [3.854, 7.779, 17.305], [4.364, 3.748, 6.786], [8.508, 5.217, 10.502], [5.277, 7.274, 11.056], [2.082, 4.79, 7.437], [4.171, 7.804, 8.395], [0.012, 1.104, 7.108], [2.68, 9.56, 12.012], [4.382, 6.175, 8.114], [0.307, 8.926, 6.117], [2.952, 1.602, 7.591], [6.477, 0.73, 13.371], [9.856, 7.678, 11.257], [10.556, 3.864, 11.5], [2.366, 9.636, 16.631], [5.263, 8.869, 7.759], [9.201, 1.183, 13.431], [0.192, 8.753, 12.081], [6.665, 4.502, 8.907], [7.421, 7.951, 13.02], [1.76, 2.922, 9.32], [0.81, 10.486, 6.22], [0.221, 1.324, 14.102], [8.231, 9.89, 6.354], [1.446, 9.195, 12.976], [6.12, 6.841, 15.477], [2.618, 4.242, 12.188], [1.162, 1.187, 11.498], [0.596, 0.721, 8.606], [1.117, 4.016, 12.754], [4.508, 6.1, 11.858], [3.448, 6.298, 5.745], [4.139, 8.991, 5.455], [8.587, 7.263, 12.145], [2.631, 0.603, 11.48], [7.384, 2.417, 10.436], [2.056, 1.378, 8.924], [6.057, 8.215, 12.154], [9.32, 8.414, 9.911], [8.619, 2.353, 17.628], [6.484, 6.816, 10.085], [4.46, 5.198, 18.972], [10.083, 4.979, 10.422], [3.772, 1.354, 12.42], [1.498, 8.148, 5.326], [10.365, 4.466, 8.913], [7.892, 0.341, 14.026], [6.758, 9.815, 5.695], [2.825, 8.132, 7.536], [6.158, 3.21, 9.85], [8.307, 6.558, 8.206], [2.994, 7.885, 5.928], [8.101, 9.308, 13.59], [3.046, 0.575, 9.904], [4.246, 4.517, 12.165], [8.932, 0.849, 6.745], [4.226, 7.986, 10.011], [9.318, 9.075, 5.427], [3.603, 5.219, 7.006], [0.397, 2.699, 6.998], [4.455, 2.186, 7.393], [5.073, 0.924, 6.556], [5.068, 3.728, 11.01], [0.265, 6.407, 10.802], [5.297, 2.321, 8.792], [10.45, 8.149, 7.535], [1.056, 3.74, 8.106], [7.169, 6.957, 14.254], [9.045, 8.014, 8.364], [8.076, 9.159, 7.786], [2.554, 5.922, 24.648], [6.041, 7.352, 20.141], [9.55, 5.922, 24.645], [10.013, 7.632, 18.314], [1.109, 6.196, 18.539], [4.368, 6.31, 20.667], [9.401, 4.51, 21.046], [7.935, 0.548, 20.589], [9.543, 3.112, 24.704], [2.549, 0.671, 24.654], [0.801, 1.963, 24.282], [0.805, 0.71, 22.699], [0.725, 5.378, 20.432], [9.556, 9.801, 23.185], [9.555, 0.673, 24.656], [0.8, 3.436, 22.896], [4.302, 7.212, 24.281], [9.516, 9.85, 21.035], [6.052, 4.905, 21.07], [6.052, 8.361, 24.708], [7.829, 6.274, 20.427], [6.047, 0.671, 24.641], [2.796, 9.18, 18.573], [7.81, 0.704, 22.698], [2.553, 4.549, 23.177], [7.806, 4.751, 19.066], [0.585, 5.273, 13.654], [4.53, 2.397, 20.154], [6.694, 1.458, 17.05], [6.145, 10.276, 21.057], [9.547, 4.547, 23.179], [7.788, 5.958, 22.698], [2.998, 6.048, 17.842], [4.216, 0.526, 20.564], [7.855, 10.479, 18.471], [6.045, 4.551, 23.181], [2.554, 3.114, 24.705], [9.829, 6.846, 20.288], [2.552, 8.364, 24.706], [0.845, 9.009, 19.203], [3.071, 7.357, 19.641], [6.537, 7.714, 16.75], [7.806, 8.682, 22.896], [9.639, 1.818, 20.532], [6.047, 5.919, 24.659], [2.513, 9.97, 21.141], [4.29, 0.702, 22.693], [4.721, 4.132, 13.691], [6.053, 9.793, 23.177], [6.044, 3.112, 24.705], [2.599, 4.98, 21.051], [4.303, 8.678, 22.888], [7.257, 2.307, 19.838], [4.297, 1.962, 24.274], [5.775, 3.677, 19.442], [4.299, 3.426, 22.88], [6.024, 2.214, 15.24], [7.801, 7.211, 24.282], [0.805, 8.682, 22.886], [0.806, 5.959, 22.694], [7.794, 3.432, 22.886], [0.736, 0.236, 20.344], [0.805, 7.215, 24.276], [2.554, 9.8, 23.179], [4.306, 5.955, 22.697], [6.368, 8.813, 18.356], [5.556, 3.074, 17.495], [4.668, 7.302, 14.903], [7.798, 1.965, 24.277], [9.557, 8.362, 24.708], [2.076, 6.658, 16.03], [8.003, 0.521, 15.65], [0.926, 2.703, 13.687], [9.707, 6.563, 16.544], [3.598, 2.143, 15.212], [3.41, 4.404, 16.642], [2.037, 2.25, 17.197], [0.398, 3.78, 19.11], [4.11, 9.912, 14.57], [9.403, 1.401, 10.801], [4.67, 1.077, 14.049], [9.833, 9.193, 16.991], [9.123, 3.247, 19.329], [10.587, 1.329, 15.73], [1.919, 8.078, 14.028], [8.106, 7.78, 18.923], [0.505, 5.698, 15.543], [4.865, 3.779, 15.618], [10.716, 0.948, 18.442], [1.038, 10.466, 13.884], [4.641, 9.526, 19.276], [3.189, 8.391, 15.452], [5.649, 10.386, 17.141], [6.018, 5.265, 15.865], [0.684, 4.13, 16.301], [9.546, 0.477, 17.112], [2.615, 0.697, 19.124]]}, "run_times": ["melt and quench of 2 cells with the learned potential PET-MAD, 64 runs (169 atoms): 2,132 to 3,980 s each on 4 vCPUs (AMD EPYC, Intel Xeon).", "r²SCAN relaxation, 128 runs (169 atoms): 130 to 752 s each on 16 vCPUs (AMD EPYC, Intel Xeon).", "HSE06 single point, 4 runs (169 atoms): 419 to 652 s each on 16 vCPUs (AMD EPYC)."]}